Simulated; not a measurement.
{"property": "migration barrier of a dopant or an impurity", "host": "BAs", "host_structure": "zinc-blende", "guest": "Hf", "defect": "interstitial Hf", "charge": 2, "unpaired_electrons": 0, "choice_of_charge": "A rough first look in r²SCAN tried the charges +4, +3, +2, +1 and 0. This one was taken as the lowest of those over part of the gap. It needn't be the stable one at a given Fermi level.", "definition": "The highest point of the lowest path that was found on which the guest can travel without end in at least one direction, counted from the defect's lowest form (a form is a relaxed local minimum), at a fixed charge and spin. As for diffusion in equilibrium, the path needn't pass through that form, though a guest that starts there has to get out of it first. The guest may take a host atom's site while that atom stays beside it (within 3.3 Å for the lowest form, unless the path has a lower one, and about 4.7 Å on the way, or 0.3 Å more in the larger cell). It leaves out the energy to form the defect, and any trapping at others.", "method": "Plane-wave PAW DFT in our DFT code, on the host's r²SCAN lattice, with the supercell fixed and all atoms free. Forms were relaxed from many starts and joined by climbing-image elastic bands, in r²SCAN at 420 eV, in 64 sites with 2×2×2 k-points. The search then went on from its low forms and hops in 216 sites with one mean-value k-point. In all it took 126 relaxations and 70 bands in r²SCAN. r²SCAN's barrier is from single points on the deciding structures, at 520 eV with 2×2×2 k-points. HSE06's adds to each of those the change from r²SCAN to HSE06 in the 64-site cell, where both relaxed the forms and the bands. HSE06 had no search of its own. The barrier has no spin polarisation. Single points at 420 eV, with the searches' k-points, then tested the lowest form and the highest saddle against r²SCAN's triplet and, if that lay under 2.5 eV above, against a start with opposite spins. Warnings about magnetism can come from those. A charged cell has a uniform background, and no correction, which would nearly cancel in a barrier. There is no zero-point, thermal, spin–orbit or added dispersion term.", "known_errors": "Against measured barriers of interstitials, r²SCAN missed 13 in covalent semiconductors, mostly silicon, by 0.11 eV on average (at worst 0.75 too low); 5 of H, Li and He in TiO₂, SnO₂ and In₂O₃ by 0.42 eV on average (at worst 1.15 too low); and 10 loosely measured ones, most in nitrides, by 0.43 eV on average (at worst 1.15 too low). HSE06 did about as well. None was of a halogen or in HfO₂, ZrO₂ or Al₂O₃, and a measured barrier can include trapping or be along a harder direction. The search can miss a lower form or path. A second one, with other random starts and twice the effort, moved 3 of 97 barriers by over 0.1 eV. VASP, on the same structures, came within 0.02 eV of 18 r²SCAN barriers of closed-shell defects in hosts with a gap, on average, and 0.11 at worst.", "migration_barrier_eV": {"r2SCAN": 2.4, "HSE06": 2.42}, "r2SCAN_barrier_is_for_travel": "in all three dimensions", "directions": {"about": "These are r²SCAN's as relaxed, and those by extent count from form A. Directions and planes are in the conventional cell, and stand for their equivalents, which together may span more dimensions than one path does. All but the lowest had a lighter search, and so are upper bounds.", "r2SCAN_barriers_by_extent_of_travel_eV": {"in all three dimensions": 2.36}}, "path": {"about": "Structures and energies here are r²SCAN's as relaxed, before the final single points, and energies count from form A. A letter stands for all of a form's copies by symmetry, and a hop may be taken either way. Up to five of the lowest forms are listed, with those on the path. Other atoms than those named may lie well off their sites.", "forms": {"A": {"r2SCAN_energy_eV": 0.0, "is": "Hf between the sites. Nearest to the guest are 4 B at 2.12 to 2.27 Å and 6 As at 2.58 to 2.64 Å."}, "B": {"r2SCAN_energy_eV": 1.6, "is": "Hf between the sites. Nearest to the guest are 1 B at 2.13 Å, 4 As at 2.36 to 2.53 Å and 4 B at 2.56 Å."}, "C": {"r2SCAN_energy_eV": 2.17, "is": "Hf between the sites, with a displaced B atom 2.2 Å from it. Nearest to the guest are 1 B at 2.23 Å, 3 As at 2.43 to 2.47 Å and 3 B at 2.60 to 2.69 Å."}}, "hops": [{"hop": 1, "between": ["A", "B"], "largest_moves": "Hf by 1.8 Å", "r2SCAN_energies_along_it_eV": [0.0, 0.36, 2.36, 1.86, 1.72, 1.6], "is_the_highest": true, "its_moments_or_occupations_change_on_the_way": true}], "a_sequence_of_hops_that_repeats": [1, 1], "at_the_highest_saddle": "Nearest to the guest are 3 B at 2.23 to 2.33 Å and 3 As at 2.40 to 2.46 Å."}, "other_spins_with_energies_over_this_lowest_form": [{"unpaired_electrons": 2, "lowest_form_eV": {"r2SCAN": 0.01, "HSE06": 0.01}, "top_of_its_path_eV": {"r2SCAN": 3.03, "HSE06": 3.15}}], "r2SCAN_as_relaxed_by_sites_in_the_supercell_eV": {"64": 2.64, "216": 2.36, "64, for the larger cell's form and saddle": 2.64}, "structures": {"about": "The cells are the host's r²SCAN ones. The atoms are those within 4.5 Å of the guest, in Å from it, as r²SCAN relaxed them. The saddle needn't lie beside the lowest form.", "space_group": "F-43m (216)", "conventional_cell_ang": [[4.784, 0.0, 0.0], [0.0, 4.784, 0.0], [0.0, 0.0, 4.784]], "supercell_ang": [[0.0, -14.351, 0.0], [-14.351, 0.0, 0.0], [0.0, 0.0, -14.351]], "lowest_form": ["Hf 0.00 0.00 0.00", "B -1.28 -1.19 1.20", "B -1.34 1.28 -1.27", "B 1.30 1.31 1.32", "B 1.30 -1.32 -1.31", "As 2.58 0.05 -0.05", "As 0.07 0.04 -2.58", "As 0.06 2.58 -0.04", "As 0.12 -2.61 -0.13", "As 0.12 0.13 2.61", "As -2.63 0.10 -0.10", "B 1.29 -3.61 1.18", "B 1.29 -1.18 3.62", "B -1.19 -3.62 -1.29", "B -1.19 1.29 3.62", "B -1.17 -1.17 -3.67", "B 3.67 -1.17 1.18", "B -1.17 3.67 1.18", "B -3.63 -1.19 -1.29", "B -3.63 1.29 1.20", "B 1.27 1.27 -3.67", "B 1.27 3.68 -1.26", "B 3.68 1.27 -1.27", "As -2.39 -2.38 2.38", "As 2.44 -2.35 2.36", "As -2.36 -2.36 -2.44", "As -2.36 2.44 2.36", "As 2.45 2.44 -2.44", "As -2.40 2.49 -2.48", "As 2.50 -2.41 -2.50", "As 2.50 2.50 2.41"], "highest_saddle": ["Hf 0.00 0.00 0.00", "B -2.02 -0.40 0.86", "B 0.40 2.02 0.86", "B 0.74 -0.74 -2.09", "As -0.54 -2.13 -0.96", "As 2.13 0.54 -0.96", "As -0.84 0.84 2.15", "As 1.73 -1.73 1.69", "B 0.53 -0.53 2.97", "B -1.78 1.78 -1.78", "B 0.60 -3.03 0.49", "B 3.03 -0.60 0.49", "As -0.59 0.59 -3.06", "As -3.06 0.64 -0.59", "As -0.64 3.06 -0.59", "As -3.07 -1.78 1.82", "As 1.78 3.07 1.82", "B -1.89 -3.12 -1.99", "B 3.12 1.89 -1.99", "As 1.89 -1.89 -3.20", "B -2.01 2.01 3.18"]}, "warnings_in_any_run_including_those_set_aside": {"cutoff_below_recommended": "The cutoff of 420 eV is below the recommended 500 eV.", "changed_orbitals": "An atom's p, d or f electrons moved to other orbitals or atoms between two SCF runs.", "neb_electronic_states": "The barrier may be based on energies from two different electronic states.", "neb_end_point": "The last end point is at least 2.098 eV higher than another geometry on the same side of the energy maximum, so the barrier from this end point is underestimated.", "lost_moment": "An atom or the cell lost its initial magnetic moment.", "changed_spin": "The magnetic moment of an atom or the cell changed by 0.1 Bohr magnetons between two SCF runs."}, "run_times": ["a first look at one charge, with several r²SCAN relaxations side by side, in our DFT code (65 atoms): 577 s on 16 vCPUs (AMD EPYC).", "a stretch of the search, which is many r²SCAN relaxations and elastic bands, in our DFT code, 5 runs (65 to 217 atoms): 4,164 to 6,428 s each on 16 vCPUs (AMD EPYC).", "r²SCAN single point, in our DFT code, 6 runs (65 atoms): 19 to 50 s each on 16 vCPUs (AMD EPYC).", "r²SCAN single point, at the higher cutoff and on the finer mesh, in our DFT code, 4 runs (217 atoms): 257 to 450 s each on 16 vCPUs (AMD EPYC).", "relaxations in r²SCAN and then in HSE06, in our DFT code, 2 runs (65 atoms): 188 to 386 s each on 16 vCPUs (AMD EPYC).", "elastic bands in r²SCAN and then in HSE06, with their ends' relaxations, in our DFT code, 2 runs (65 atoms): 799 to 2,515 s each on 16 vCPUs (AMD EPYC).", "HSE06 single point, in our DFT code, 2 runs (65 atoms): 106 to 197 s each on 16 vCPUs (AMD EPYC).", "r²SCAN single points that test a closed shell against spin-polarised states, in our DFT code (217 atoms): 573 s on 16 vCPUs (AMD EPYC).", "r²SCAN and HSE06 single points that test a closed shell against spin-polarised states, in our DFT code, 2 runs (65 atoms): 632 to 759 s each on 16 vCPUs (AMD EPYC).", "a stretch of the search, which is many r²SCAN relaxations and elastic bands, in our DFT code, 2 runs (217 atoms): 4,799 to 6,286 s each on 32 vCPUs (AMD EPYC)."]}